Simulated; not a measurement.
{"series": "Al(CH3)3* → Al(CH3)2* + CH3* on Al₃Ta(110)", "what_changes": "the layer that covers the face", "about": "These values are gathered from the members' own records, and the series may have further members that aren't given here. A pair of members is compared in the methods that have both. The methods disagree on it if two put it in opposite orders, each by more than any stated margin, and it's otherwise too close to tell if one is within that margin. Signs are counted likewise. A percentage is null where the mean size is within the margin. Agreement between methods doesn't show that they're right.", "quantities": [{"quantity": "the top above the free molecule, in eV", "methods_and_checks": ["Plane-wave PAW DFT. rev-vdW-DF2 made the structures and vibrations, from starts that learned potentials proposed, and r²SCAN+rVV10, optB88-vdW and RPBE are single points on those structures. optB88-vdW is close kin to rev-vdW-DF2, so their agreement shows little. RPBE has no dispersion, so it binds large fragments too weakly, to the slab and to each other. A star marks what is adsorbed. Energies are electronic, with no zero-point energy unless they say so. PET-MAD ran with D3 dispersion. A covered cell keeps its whole layer, and no barrier to getting through that is counted. Against 15 barriers of small molecules on Ru, Rh, Ir and NiAl, derived from measurements (three are those of functionals that match molecular beams, one of them RPBE), the mean absolute error was 0.41 eV (46% of the mean size) in rev-vdW-DF2, 0.50 (55%) in r²SCAN+rVV10, 0.35 (39%) in optB88-vdW and 0.16 (18%) in RPBE. On average rev-vdW-DF2 put the 7 from the gas 0.56 eV (77%) too low, the 5 splittings on the surface 0.29 eV (31%) too low and the 3 recombinations 0.28 eV (22%) too high. In rev-vdW-DF2, 29 differences between them of over 0.2 eV (0.87 on average) were 58% off, and 86% had the right sign. So rev-vdW-DF2 missed our pass mark (0.2 eV and 25%, with differences under 50% off and 85% right in sign). RPBE met it. Trends between faces are barely tested. No measured case had a halogen, a precursor or a large ligand, or was on Mo or a silicide. That check is of clean faces. Among spectators only two values were checked, water's binding among O on Ru and CO's barrier to burning among O on Rh (with 0.44 of a layer, against the measured 0.5), and the mean absolute error was 0.18 eV (20% of the mean size) in rev-vdW-DF2, 0.33 (37%) in r²SCAN+rVV10, 0.18 (21%) in optB88-vdW and 0.27 (30%) in RPBE. These are too few for a pass."], "members": [{"member": "none", "note": "The saddle's mode hardly changes the reacting Al–C distance, so it's mainly another motion, such as a turn, a slide or an approach to the slab.", "rev-vdW-DF2": -0.87, "r²SCAN+rVV10": -1.01, "optB88-vdW": -0.83, "RPBE": 0.01}, {"member": "N(CH3)2*, 5 in the cell, or 3.6 a nm²", "note": "The saddle's mode hardly changes the reacting Al–C distance, so it's mainly another motion, such as a turn, a slide or an approach to the slab. Its own record lists doubts. ", "rev-vdW-DF2": 0.32, "r²SCAN+rVV10": 0.19, "optB88-vdW": 0.19, "RPBE": 1.81}, {"member": "I*, 8 in the cell, or 5.7 a nm²", "note": "On the lowest proposed path DFT couldn't converge this step's saddle, so the barrier is only an estimate, which may be too high or too low. Its own record lists doubts. ", "optB88-vdW": -0.41, "RPBE": 0.62}, {"member": "Br*, 10 in the cell, or 7.2 a nm²", "note": "Its own record lists doubts. ", "rev-vdW-DF2": -0.07, "r²SCAN+rVV10": -0.12, "optB88-vdW": -0.21, "RPBE": 0.83}, {"member": "CH3*, 12 in the cell, or 8.6 a nm²", "note": "Its own record lists doubts. ", "r²SCAN+rVV10": 2.66, "optB88-vdW": 2.56, "RPBE": 4.33}, {"member": "CH3O*, 12 in the cell, or 8.6 a nm²", "note": "Its own record lists doubts. ", "rev-vdW-DF2": 1.6, "r²SCAN+rVV10": 1.61, "optB88-vdW": 1.31, "RPBE": 3.9}, {"member": "Cl*, 12 in the cell, or 8.6 a nm²", "note": "On the lowest proposed path DFT couldn't converge this step's saddle, so the barrier is only an estimate, which may be too high or too low. Its own record lists doubts. ", "r²SCAN+rVV10": 0.15, "optB88-vdW": 0.14, "RPBE": 1.27}, {"member": "Al*, 24 in the cell, or 17.2 a nm²", "note": "Its own record lists doubts.", "rev-vdW-DF2": -0.5, "r²SCAN+rVV10": -0.41, "optB88-vdW": -0.63, "RPBE": 0.28}, {"member": "Ta*, 25 in the cell, or 17.9 a nm²", "note": "On the lowest proposed path DFT found no saddle, and its start relaxed straight to the products. Its own record lists doubts.", "rev-vdW-DF2": -2.86, "r²SCAN+rVV10": -3.48, "optB88-vdW": -2.67, "RPBE": -1.54}]}]}